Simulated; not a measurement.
{"series": "The ions of AsH₃₋ₙ(vinyl)ₙ, in the gas", "what_changes": "the number of H ligands that vinyl replaces, n", "about": "These values are gathered from the members' own records, and the series may have further members that aren't given here. A pair of members is compared in the methods that have both. The methods disagree on it if two put it in opposite orders, each by more than any stated margin, and it's otherwise too close to tell if one is within that margin. Signs are counted likewise. A percentage is null where the mean size is within the margin. Agreement between methods doesn't show that they're right.", "quantities": [{"quantity": "the vertical ionisation energy, in eV", "methods_and_checks": ["Single points in PySCF, in a triple-zeta basis with diffuse functions (quadruple zeta for CCSD(T)), on ωB97X-D3(BJ) structures, with a shared spin–orbit shift and, unless the value is vertical, zero-point energy. A member may never have been made. The check that follows covers only the members that are marked as within it. On 58 measured vertical ionisation energies of main-group molecules (all closed-shell, and mostly halides, hydrides and organics), ωB97M-V is off by a mean of 0.14 eV (1.3%), which passes the limit of 3% that was set beforehand, as do its trends."], "members": [{"member": "AsH3", "note": "It's within the check.", "ωB97M-V": 10.41, "PBE0-D3(BJ)": 10.4, "r²SCAN-D4": 10.43, "B2GP-PLYP-D3(BJ)": 10.38, "CCSD(T)": 10.41}, {"member": "AsH2(vinyl)", "ωB97M-V": 9.7, "PBE0-D3(BJ)": 9.65, "r²SCAN-D4": 9.63, "B2GP-PLYP-D3(BJ)": 9.69, "CCSD(T)": 9.76}, {"member": "As(vinyl)3", "ωB97M-V": 8.61, "PBE0-D3(BJ)": 8.46, "r²SCAN-D4": 8.39, "B2GP-PLYP-D3(BJ)": 8.58, "CCSD(T)": 8.71}], "agreement": {"margin": 0.05, "all methods": {"on_each_member's_sign": {"agree": 3, "disagree": 0}, "on_each_pair's_order": {"agree": 3, "disagree": 0}}, "PBE0-D3(BJ) against ωB97M-V": {"on_each_member's_sign": {"agree": 3, "disagree": 0}, "on_each_pair's_order": {"agree": 3, "disagree": 0}, "mean_difference": -0.07, "mean_absolute_difference_as_percent_of_the_mean_size": 0.7, "mean_absolute_difference_in_changes_between_members_as_percent_of_their_mean_size": 7.8}, "r²SCAN-D4 against ωB97M-V": {"on_each_member's_sign": {"agree": 3, "disagree": 0}, "on_each_pair's_order": {"agree": 3, "disagree": 0}, "mean_difference": -0.09, "mean_absolute_difference_as_percent_of_the_mean_size": 1.1, "mean_absolute_difference_in_changes_between_members_as_percent_of_their_mean_size": 13.3}, "B2GP-PLYP-D3(BJ) against ωB97M-V": {"on_each_member's_sign": {"agree": 3, "disagree": 0}, "on_each_pair's_order": {"agree": 3, "disagree": 0}, "mean_difference": -0.0233, "mean_absolute_difference_as_percent_of_the_mean_size": 0.2, "mean_absolute_difference_in_changes_between_members_as_percent_of_their_mean_size": 1.1}, "CCSD(T) against ωB97M-V": {"on_each_member's_sign": {"agree": 3, "disagree": 0}, "on_each_pair's_order": {"agree": 3, "disagree": 0}, "mean_difference": 0.0533, "mean_absolute_difference_as_percent_of_the_mean_size": 0.6, "mean_absolute_difference_in_changes_between_members_as_percent_of_their_mean_size": 5.6}}}, {"quantity": "the adiabatic ionisation energy, in eV", "methods_and_checks": ["Single points in PySCF, in a triple-zeta basis with diffuse functions (quadruple zeta for CCSD(T)), on ωB97X-D3(BJ) structures, with a shared spin–orbit shift and, unless the value is vertical, zero-point energy. A member may never have been made. Each ion has the lowest form that any start reached. Other isomers weren't searched for, and may lie lower. The check that follows covers only the members that are marked as within it. On 34 measured adiabatic ionisation energies of main-group molecules (mostly small hydrides, halides and alkyls, and none of Ga, In, Sn or Zn), ωB97M-V is off by a mean of 0.16 eV (1.6%), which passes the limit of 3% that was set beforehand, as do its trends."], "members": [{"member": "AsH3", "note": "It's within the check.", "ωB97M-V": 9.71, "PBE0-D3(BJ)": 9.7, "r²SCAN-D4": 9.72, "B2GP-PLYP-D3(BJ)": 9.65, "CCSD(T)": 9.7}, {"member": "AsH2(vinyl)", "ωB97M-V": 8.8, "PBE0-D3(BJ)": 8.7, "r²SCAN-D4": 8.67, "B2GP-PLYP-D3(BJ)": 8.76, "CCSD(T)": 8.86}, {"member": "As(vinyl)3", "ωB97M-V": 7.86, "PBE0-D3(BJ)": 7.68, "r²SCAN-D4": 7.64, "B2GP-PLYP-D3(BJ)": 7.84, "CCSD(T)": 7.93}], "agreement": {"margin": 0.05, "all methods": {"on_each_member's_sign": {"agree": 3, "disagree": 0}, "on_each_pair's_order": {"agree": 3, "disagree": 0}}, "PBE0-D3(BJ) against ωB97M-V": {"on_each_member's_sign": {"agree": 3, "disagree": 0}, "on_each_pair's_order": {"agree": 3, "disagree": 0}, "mean_difference": -0.0967, "mean_absolute_difference_as_percent_of_the_mean_size": 1.1, "mean_absolute_difference_in_changes_between_members_as_percent_of_their_mean_size": 9.2}, "r²SCAN-D4 against ωB97M-V": {"on_each_member's_sign": {"agree": 3, "disagree": 0}, "on_each_pair's_order": {"agree": 3, "disagree": 0}, "mean_difference": -0.113, "mean_absolute_difference_as_percent_of_the_mean_size": 1.4, "mean_absolute_difference_in_changes_between_members_as_percent_of_their_mean_size": 12.4}, "B2GP-PLYP-D3(BJ) against ωB97M-V": {"on_each_member's_sign": {"agree": 3, "disagree": 0}, "on_each_pair's_order": {"agree": 3, "disagree": 0}, "mean_difference": -0.04, "mean_absolute_difference_as_percent_of_the_mean_size": 0.5, "mean_absolute_difference_in_changes_between_members_as_percent_of_their_mean_size": 2.2}, "CCSD(T) against ωB97M-V": {"on_each_member's_sign": {"agree": 3, "disagree": 0}, "on_each_pair's_order": {"agree": 3, "disagree": 0}, "mean_difference": 0.04, "mean_absolute_difference_as_percent_of_the_mean_size": 0.5, "mean_absolute_difference_in_changes_between_members_as_percent_of_their_mean_size": 4.3}}}, {"quantity": "the peak of the total cross section for ionisation by electrons, in Å²", "methods_and_checks": ["The binary-encounter-Bethe (BEB) model, on PySCF's Hartree–Fock orbitals with its threshold moved to DFT's ionisation energy, or on G₀W₀'s levels from ωB97X-D3(BJ). Both have core potentials beyond Ne. On 13 measured peak cross sections of main-group molecules (etchants, CO2 and halides of Si, Ga, Ge and Sn), BEB on Hartree–Fock's levels is off by a mean of 1.54 Å² (20.6%), and it misses the limits that were set beforehand (20% in values, 50% in their differences, and 85% of those with the right sign). On those 13, BEB on G₀W₀'s levels is off by 22.7%, and misses the limits too. On 7 more (alcohols, oxides of nitrogen and C2H2), which are too few to judge, the two are off by 12.5% and 20.6%, or 16.1% and 19.5% with a rough value for SiMe4."], "members": [{"member": "AsH3", "BEB on Hartree–Fock's levels": 5.26, "BEB on G₀W₀'s levels": 5.48}, {"member": "AsH2(vinyl)", "BEB on Hartree–Fock's levels": 9.54, "BEB on G₀W₀'s levels": 10.2}, {"member": "As(vinyl)3", "BEB on Hartree–Fock's levels": 18.3, "BEB on G₀W₀'s levels": 20.1}], "agreement": {"BEB on G₀W₀'s levels against BEB on Hartree–Fock's levels": {"on_each_member's_sign": {"agree": 3, "disagree": 0}, "on_each_pair's_order": {"agree": 3, "disagree": 0}, "mean_difference": 0.893, "mean_absolute_difference_as_percent_of_the_mean_size": 8.1, "mean_absolute_difference_in_changes_between_members_as_percent_of_their_mean_size": 12.1}}}, {"quantity": "the mean static electronic polarisability, in Å³", "methods_and_checks": ["ωB97M-V without its VV10 term, in PySCF, with all electrons in x2c-TZVPPall and diffuse functions. The polarisability is the electronic part alone, from the dipole in small static fields. The check that follows covers only the members that are marked as within it. On 16 measured polarisabilities (of hydrides, halides, three metallocenes and OsO4), ωB97M-V is off by a mean of 0.31 Å³ (3.6%), which passes the limit of 6% that was set beforehand, as do its trends."], "members": [{"member": "AsH3", "ωB97M-V": 5.28}, {"member": "AsH2(vinyl)", "ωB97M-V": 8.85}, {"member": "As(vinyl)3", "ωB97M-V": 16.5}]}]}